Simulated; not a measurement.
{"formula": "Y8As3PS4", "space_group": "R-3m", "property": "relaxed structure and formation energy", "method": {"name": "r²SCAN", "program": "dft", "known_error": "On compounds other than oxides and halides in our tests, it missed measured formation enthalpies by 0.06 eV per atom and volumes by 1.6% on average. Its competing phases and elements may have used any of our builds. Put on one zero, their energies agreed within 0.13 meV per atom in nine of ten, but about one magnetic run in fifty ended in another state."}, "notes": ["A learned potential took the relaxation's first steps, and DFT finished it. No distortion of lower symmetry was looked for, except any that an order of spins or orbitals brings, so the crystal may be unstable against one.", "The hull is built from a list of measured and predicted phases of these elements, in the same method. Most of those were relaxed by a learned potential and then loosely by DFT, which in a few left the potential's cell as it was.", "In our tests the cohesive energies of 22 transition metals missed by 0.4 eV per atom on average, and a compound carries its elements' errors in proportion.", "The states at the Fermi level are averaged over about 0.1 eV.", "A label such as Y1 counts that element's sites, in the structure's order.", "The formation energy is relative to hcp Y (ferromagnetic in r²SCAN, unlike the real metal; the moments lower that metal by about 40 meV per Y atom), black As (not its usual form), black P (measured enthalpies usually start from red P or else from white P, which lies higher) and orthorhombic S₈.", "Our list of phases has no other structure of this formula, so none was compared."], "structure": {"cell": {"a": 8.028, "c": 19.552}, "sites": [["Y", "6c", 0, 0, 0.2503], ["Y", "18h", 0.1639, 0.8361, 0.5824], ["As", "9d", 0.5, 0, 0.5], ["P", "3b", 0, 0, 0.5], ["S", "3a", 0, 0, 0], ["S", "9e", 0.5, 0, 0]], "relaxed_in": "r²SCAN", "before_relaxation": {"source": "a calculated one from the Alexandria database", "space_group": "R-3m", "cell": {"a": 8.045, "c": 19.585}, "sites": [["Y", "6c", 0, 0, 0.2506], ["Y", "18h", 0.1638, 0.8362, 0.5826], ["As", "9d", 0.5, 0, 0.5], ["P", "3b", 0, 0, 0.5], ["S", "3a", 0, 0, 0], ["S", "9e", 0.5, 0, 0]]}}, "values": {"formation_energy_eV_per_atom": -2.088, "energy_above_hull_meV_per_atom": 7, "cohesive_energy_eV_per_atom": 5.64, "band_gap_eV": 0.0, "states_at_fermi_level_per_eV_per_atom": 0.31, "unenhanced_sommerfeld_coefficient_mJ_per_K2_per_mol_of_atoms": 0.74, "density_g_per_cm3": 5.0, "volume_Å3_per_atom": 22.73, "magnetic_order": "none", "dimensions_of_bonding": 3, "is_polar": false, "nearest_neighbours_Å": {"Y–P": 2.79, "Y–S": 2.83, "Y–As": 2.84}, "neighbours": {"Y1": "3 S at 2.83 Å and 3 As at 2.84 Å [YS₃As₃ octahedron]", "Y2": "1 P at 2.79 Å, 3 S (2 at 2.83 and 1 at 2.88 Å) and 2 As at 2.84 Å [YPS₃As₂ octahedron]", "As": "6 Y at 2.84 Å", "P": "6 Y at 2.79 Å", "S1": "6 Y at 2.88 Å", "S2": "6 Y at 2.83 Å"}, "shortest_distances_of_other_pairs_Å": {"Y–Y": 3.95}, "lowest_mixture_of_other_formulas": [{"formula": "Y3As2S", "space_group": "Immm", "share_of_atoms": 0.562, "formation_energy_eV_per_atom": -2.009, "structure_is_from": "Alexandria"}, {"formula": "Y4PS3", "space_group": "I4/mmm", "share_of_atoms": 0.25, "formation_energy_eV_per_atom": -2.216, "structure_is_from": "Alexandria"}, {"formula": "Y3PS2", "space_group": "Immm", "share_of_atoms": 0.188, "formation_energy_eV_per_atom": -2.194, "structure_is_from": "Alexandria"}], "energy_above_that_mixture_meV_per_atom": 7}, "notes_on_the_results": {"notes": ["Through its 3 As and 3 S, Y1 shares edges with 12 Y, and corners with 6 Y (Y–S/As–Y 180°). Through its 2 As, 1 P and 3 S, Y2 shares edges with 12 Y, and corners with 6 Y (Y–P/S/As–Y 180°).", "No lower state came from starting with parallel spins."]}, "run_times": {"relaxation_and_ground_state": ["The learned potential PET-MAD, first guess at the structure, which DFT may not use (16 atoms): 15 s on 4 vCPUs (AMD EPYC).", "r²SCAN single point, 4 runs (16 atoms): from 16 s (98 k-points, light settings) to 28 s (3×3×3 k-mesh, spin-polarised) on 4 vCPUs, summing to 94 s.", "r²SCAN single point (16 atoms, 676 k-points): 19 s on 16 vCPUs (AMD EPYC).", "r²SCAN relaxation (16 atoms, 5×5×5 k-mesh, 5 steps): 10 s on 16 vCPUs (AMD EPYC).", "r²SCAN single point with band energies (16 atoms, 5×5×5 k-mesh, bands at 91 k-points): 14 s on 16 vCPUs (AMD EPYC).", "Together these used 19 vCPU-minutes."]}}